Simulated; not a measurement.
{"formula": "Ge7Si9", "space_group": "Pm", "property": "effective masses", "method": {"name": "r²SCAN without spin–orbit coupling or phonons, as the bare bands' conductivity masses, averaged over each edge's carriers at 300 K", "program": "The DFT code and BoltzTraP2 26.3.1", "known_error": "In our tests against HSE06 with spin–orbit coupling, r²SCAN's mean masses were 8% off for the electrons of 12 semiconductors and 13% off for the holes of nine, which were mostly too light."}, "notes": ["A carrier's mass is the harmonic mean over directions.", "The distance to the next band is the least at one k-point, among the states within 0.1 eV of the edge.", "Coordinates of k are in the reciprocal axes of the conventional cell."], "structure": {"cell": {"a": 5.534, "b": 3.914, "c": 31.312, "beta": 89.98}, "sites": [["Ge", "1a", 0, 0, 0], ["Ge", "1a", -0.0007, 0, 0.2492], ["Ge", "1a", -0.0011, 0, 0.5006], ["Ge", "1a", -0.0005, 0, 0.7494], ["Ge", "1a", 0.7393, 0, 0.3125], ["Ge", "1a", 0.7395, 0, 0.5642], ["Ge", "1a", 0.751, 0, 0.0647], ["Ge", "1a", 0.7498, 0, 0.814], ["Ge", "1a", 0.9892, 0, 0.3768], ["Ge", "1b", 0.2397, 0.5, 0.8778], ["Ge", "1b", 0.24, 0.5, 0.6261], ["Ge", "1b", 0.2502, 0.5, 0.3763], ["Ge", "1b", 0.489, 0.5, 0.0646], ["Ge", "1b", 0.4895, 0.5, 0.813], ["Si", "1a", 0.7399, 0, 0.4392], ["Si", "1a", 0.7406, 0, 0.9384], ["Si", "1a", 0.7417, 0, 0.1875], ["Si", "1a", 0.7403, 0, 0.6878], ["Si", "1a", 0.9883, 0, 0.6268], ["Si", "1a", 0.9896, 0, 0.8776], ["Si", "1a", 0.9987, 0, 0.1275], ["Si", "1b", 0.2414, 0.5, 0.1279], ["Si", "1b", 0.2506, 0.5, 0.0006], ["Si", "1b", 0.2496, 0.5, 0.7493], ["Si", "1b", 0.2508, 0.5, 0.25], ["Si", "1b", 0.25, 0.5, 0.5007], ["Si", "1b", 0.4897, 0.5, 0.3122], ["Si", "1b", 0.4886, 0.5, 0.563], ["Si", "1b", 0.4982, 0.5, 0.1883], ["Si", "1b", 0.4989, 0.5, 0.4394], ["Si", "1b", 0.4983, 0.5, 0.6882], ["Si", "1b", 0.4992, 0.5, 0.9395]], "relaxed_in": "r²SCAN", "starting_structure": "a calculated one from the Open Quantum Materials Database"}, "values": {"electron_mass_mₑ": 0.41, "electron_masses_by_direction_mₑ": {"at 3° from the normal to the bc plane": 0.27, "along b": 0.49, "at 3° from c": 0.66}, "electron_density_of_states_mass_mₑ": 0.74, "effective_density_of_conduction_states_at_300_K_per_cm3": 1.6e+19, "conduction_bottom_at": "near k = (0, 0.44, 0.5)", "distance_to_the_next_conduction_band_eV": 0.06, "hole_mass_mₑ": 0.27, "hole_masses_by_direction_mₑ": {"along b": 0.15, "along a": 0.3, "along c": 0.98}, "hole_density_of_states_mass_mₑ": 0.52, "effective_density_of_valence_states_at_300_K_per_cm3": 9.5e+18, "valence_top_at": "Γ", "distance_to_the_next_valence_band_eV": 0.01}, "ground_state": {"method": "r²SCAN", "program": "dft", "energy_above_hull_meV_per_atom": 8, "magnetic_order": "none"}, "notes_on_the_results": {"notes": ["The remaining notes are on the crystal's structure and ground state.", "At its size, the gap in r²SCAN is typically 20 to 40% too narrow, by our tests, and can be under half the real one."]}, "run_times": {"this_property": ["r²SCAN single point with band energies, 7 runs (32 atoms, 40 k-points): from 20 s (bands at 1 k-point) to 3.4 min (bands at 320 k-points) on 16 vCPUs (AMD EPYC), summing to 12 min.", "BoltzTraP2, band interpolation and Boltzmann transport (32 atoms, 15 bands, 658 irreducible k-points): 16 s on 4 vCPUs (AMD EPYC).", "Together these used 3.1 vCPU-hours."]}}